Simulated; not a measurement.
{"formula": "Mg3Ga2Br8", "space_group": "C2/m", "property": "refractive index and optical absorption", "method": {"name": "r²SCAN+rVV10 by independent particles, moved to HSE06's gap, without excitons, local fields, phonons or spin–orbit coupling", "program": "dft", "known_error": "In our tests on 54 crystals with direct gaps over 1.2 eV, it missed the refractive index measured below the gap by 3% on average, while Abbe numbers were about a quarter too high, and absorption near the edge was often only half the measured."}, "notes": ["The onsets rest on HSE06's gap, which is too narrow in such halides, and leave out excitons, which lower a real edge and so take back part of that error. In our tests on five, that gap lay from 1.5 eV under the measured edge of absorption to 0.3 above it.", "Coordinates of k are in the reciprocal axes of the conventional cell.", "The remaining notes are on the crystal's structure and ground state.", "The gap of a halide in r²SCAN+rVV10 is typically 25 to 35% too narrow, by our tests."], "structure": {"cell": {"a": 15.165, "b": 7.779, "c": 6.785, "beta": 107.68}, "sites": [["Mg", "2a", 0, 0, 0], ["Mg", "4h", 0, 0.2574, 0.5], ["Ga", "4i", 0.2737, 0, 0.8433], ["Br", "4i", 0.1023, 0, 0.4004], ["Br", "4i", 0.3894, 0, 0.5594], ["Br", "8j", 0.1024, 0.2389, 0.8969]], "relaxed_in": "r²SCAN+rVV10", "starting_structure": "a calculated one from the Alexandria database"}, "values": {"refractive_index_at_long_wavelengths": 1.95, "electronic_permittivity": 3.8, "refractive_index_at_589_nm": 2.01, "refractive_index_at_589_nm_by_polarisation": {"along b": 1.99, "along c": 2.0, "perpendicular to the bc plane": 2.05}, "birefringence_at_long_wavelengths": 0.054, "birefringence_at_589_nm": 0.063, "abbe_number": 21, "onset_of_direct_absorption_at_1_per_μm_eV": 4.12, "onset_above_band_gap_eV": 0.09, "onset_of_direct_absorption_at_10_per_μm_eV": 4.59, "direct_absorption_at_589_nm_per_μm": 0, "efficiency_of_an_ideal_solar_cell_0.5_μm_thick_by_direct_absorption_percent": 0.0}, "ground_state": {"method": "r²SCAN+rVV10", "program": "dft", "energy_above_hull_meV_per_atom": 84, "magnetic_order": "none"}, "notes_on_the_results": {"notes": ["Every transition is moved up by 0.50 eV, which makes the least direct gap 4.07 eV, as in HSE06. The band gap in HSE06 is 4.03 eV, and without phonons nothing is absorbed between the two.", "The transition across r²SCAN+rVV10's least direct gap, at the zone-boundary point k = (1, 0, 0), is allowed: its Kane energy 2|p|²/m is 1.62 eV, as a mean over polarisations.", "Some polarisation reaches 1 per μm at 4.08 eV, and at 4.49 eV all of them do, a spread of 0.42 eV. The first polarisation lies at 46° from c and the last along b, 90° apart.", "Up to 11 eV, the mean ε₂, smoothed by 0.1 eV, has peaks of 3.5 at 4.9 eV, 4.9 at 6.3 eV and 4.9 at 9.7 eV."]}, "run_times": {"this_property": ["HSE06 single point with band energies (13 atoms, 16 k-points, bands at 6 k-points): 17 s on 16 vCPUs (Intel Xeon).", "r²SCAN+rVV10 single point with independent-particle optics (13 atoms, 48 k-points, 124 bands, k·p interpolation between the k-points): 1.7 min on 4 vCPUs (Intel Xeon).", "r²SCAN+rVV10 single point with independent-particle optics (13 atoms, 48 k-points, 1 k-point for the optics, 33 empty bands): 56 s on 4 vCPUs (Intel Xeon).", "Together these used 15 vCPU-minutes."]}}